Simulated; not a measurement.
{"formula": "Cd4Te3Se", "space_group": "R3m", "property": "surface energy and band edges", "of": {"face": "(1 1 -2 0)", "termination": "Cd4Te3Se, with Cd4Te3Se at 2.27 Å beneath it as cut"}, "method": {"name": "r²SCAN+rVV10 on a slab, with HSE06 for the band edges that are marked so", "program": "dft", "known_error": "In our tests on ten faces, ionisation energies were on average 0.4 eV off in HSE06 and 0.8 in r²SCAN, and up to 1.1 and 1.7 too low (MgO), and seven faces' affinities 0.3 and 0.4 eV off on average, and up to 0.9 and 1.2; the surface energy is untested."}, "notes": ["The cut breaks 5.2 Cd–Te (2.80 Å) and 1.7 Cd–Se (2.72 Å) bonds per nm², for the two new faces together.", "The slab is bare and stoichiometric. A learned potential (PET-OMat) chose its cut and starting positions, from which r²SCAN+rVV10 relaxed it, with its middle held. A reconstruction may have been missed.", "The remaining notes are on the crystal's structure and ground state.", "Without spin–orbit coupling, a narrow gap in r²SCAN+rVV10 of a compound of Sb, Te, Hg or Tl can be too wide as well as too narrow.", "With spin–orbit coupling a gap in r²SCAN+rVV10 is usually too narrow, so it needn't be nearer the real one than the gap without."], "values": {"surface_energy_J_per_m2": 0.37, "ionisation_energy_eV": 5.49, "electron_affinity_eV": 4.72, "ionisation_energy_hse06_eV": 5.71, "electron_affinity_hse06_eV": 4.52, "gap_at_face_eV": 0.78, "tensile_surface_stress_averaged_over_directions_N_per_m": 0.3, "outer_atoms_move_out_from_slab_middle_A": {"Cd": {"least": -0.84, "greatest": -0.46}, "Te": 0.34, "Se": -0.19}}, "structure": {"cell": {"a": 4.536, "c": 44.43}, "sites": [["Cd", "3a", 0, 0, 0], ["Cd", "3a", 0, 0, 0.2473], ["Cd", "3a", 0, 0, 0.4948], ["Cd", "3a", 0, 0, 0.7424], ["Te", "3a", 0, 0, 0.184], ["Te", "3a", 0, 0, 0.4315], ["Te", "3a", 0, 0, 0.9364], ["Se", "3a", 0, 0, 0.6829]], "relaxed_in": "r²SCAN+rVV10", "starting_structure": "a calculated one from the Alexandria database", "slab": {"atoms": 64, "thickness_A": 18.1, "surface_cell": {"a": 7.86, "b": 15.04, "gamma": 80.0}}}, "ground_state": {"method": "r²SCAN+rVV10", "program": "dft", "energy_above_hull_meV_per_atom": 14, "magnetic_order": "none"}, "notes_on_the_results": {"notes": ["The values leave out spin–orbit coupling, which takes the crystal's gap from 0.78 to 0.52 eV, and can move both band edges.", "The remaining notes are on the crystal's structure and ground state.", "Another structure of this formula, one from the Materials Project in space group Pmm2, lies 6 meV per atom below the crystal."]}, "run_times": {"this_property": ["The learned potential PET-OMat, first guess at the structure, which DFT may not use (8 atoms): 10 s on 4 vCPUs (Intel Xeon).", "The learned potential PET-OMat, screening and relaxations of candidate slabs, 4 runs (at most 128 atoms): from 28 s (1 face) to 3.9 min (13 faces) on 16 vCPUs, summing to 6.7 min.", "r²SCAN+rVV10 relaxation in a fixed cell, 4 runs (cell with vacuum): from 61 s (40 atoms, 5 k-points, 4 steps) to 2.4 min (64 atoms, 6 k-points, 5 steps) on 16 vCPUs (AMD EPYC), summing to 6.6 min.", "r²SCAN+rVV10 single point, 18 runs: from 18 s (8 atoms, 210 k-points) to 13 min (64 atoms, 28 k-points, cell with vacuum) on 16 vCPUs, summing to 45 min.", "r²SCAN+rVV10 single point, 3 runs (8 atoms): from 23 s (120 k-points) to 44 s (126 k-points) on 4 vCPUs (AMD EPYC), summing to 99 s.", "r²SCAN+rVV10 single point with band energies, 2 runs (64 atoms, cell with vacuum): 4.8 min (14 k-points, bands at 13 k-points) and 5.3 min (8 k-points, bands at 17 k-points) on 16 vCPUs (AMD EPYC).", "r²SCAN+rVV10 single point with band energies (8 atoms, 100 k-points, bands at 1 k-point): 15 s on 4 vCPUs (AMD EPYC).", "HSE06 single point (8 atoms, 100 k-points): 27 s on 16 vCPUs (AMD EPYC).", "HSE06 single point (40 atoms, 6 k-points, cell with vacuum): 42 min on 32 vCPUs (Intel Xeon).", "HSE06 single point (40 atoms, 4 k-points, cell with vacuum): 65 min on 16 vCPUs (AMD EPYC).", "Together these used 58 vCPU-hours.", "These runs were for 6 cuts of its faces together."]}}